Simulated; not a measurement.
{"formula": "CsFe(HPO4)F2", "space_group": "C222_1", "property": "Bader charges", "method": {"name": "r²SCAN+U (U = 2.5 eV on Fe), with Bader's analysis of the density", "program": "our DFT code", "known_error": "In our tests on over 100 crystals, our DFT code's and VASP's mean charges of an element differed by 0.01 e in the median, and by about 0.3 e at most, in perchlorates, where our DFT code's match a calculation with all the electrons."}, "notes": ["A Bader charge is not an oxidation state: in a salt it's usually smaller, and in an alloy it also counts how the atoms share the space.", "Our own script averages the atoms' charges, and gives any maximum of the density on a bond between two like atoms of a non-metal or metalloid to those atoms.", "The remaining notes are on the crystal's structure and ground state.", "In our tests on oxides, the gap in r²SCAN with a U missed measured ones by 0.5 eV on average, and was about as often too wide as too narrow.", "r²SCAN+U can choose the wrong magnetic order, or give one to a crystal that really has none."], "values": {"mean_charges_e": {"Cs": 0.93, "Fe": 2.1, "H": 0.67, "P": 3.89, "O": -1.51, "F": -0.78}, "mean_basin_volumes_Å3": {"Cs": 36.8, "Fe": 7.4, "H": 1.3, "P": 2.8, "O": 15.8, "F": 15.6}}, "structure": {"cell": {"a": 9.799, "b": 11.77, "c": 9.921}, "sites": [["Cs", "4a", 0.2307, 0, 0], ["Cs", "4b", 0, 0.2643, 0.25], ["Fe", "8c", 0.127, 0.3645, 0.8837], ["H", "8c", 0.1236, 0.0286, 0.6296], ["P", "8c", 0.1388, 0.2107, 0.6106], ["O", "8c", 0.044, 0.2976, 0.5456], ["O", "8c", 0.0662, 0.0923, 0.5948], ["O", "8c", 0.1646, 0.2353, 0.7597], ["O", "8c", 0.2255, 0.291, 0.0342], ["F", "4a", 0.5939, 0, 0], ["F", "4b", 0, 0.5592, 0.25], ["F", "8c", 0.2171, 0.0603, 0.3047]], "relaxed_in": "r²SCAN+U (U = 2.5 eV on Fe)", "starting_structure": "a calculated one from the Materials Cloud three-dimensional crystals database, as copied in the data set Massive Atomic Diversity"}, "ground_state": {"method": "r²SCAN+U", "program": "our DFT code", "energy_above_hull_meV_per_atom": 0, "magnetic_order": "antiferromagnetic"}, "run_times": {"this_property": ["Our DFT code, r²SCAN+U single point with Bader charges (80 atoms, 36 k-points, spin-polarised): 3.9 min on 16 vCPUs (AMD EPYC)."]}}